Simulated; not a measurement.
{"formula": "C8H17N5O5Zn", "space_group": "C2", "property": "Bader charges", "method": {"name": "r²SCAN+rVV10, with Bader's analysis of the density", "program": "our DFT code", "known_error": "In our tests on over 100 crystals, our DFT code's and VASP's mean charges of an element differed by 0.01 e in the median, and by about 0.3 e at most, in perchlorates, where our DFT code's match a calculation with all the electrons."}, "notes": ["Sites are numbered by element in the order of the structure's list, and are given only where an element's atoms differ by 0.05 e or more.", "A Bader charge is not an oxidation state: in a salt it's usually smaller, and in an alloy it also counts how the atoms share the space.", "Our own script averages the atoms' charges, and gives any maximum of the density on a bond between two like atoms of a non-metal or metalloid to those atoms.", "The remaining notes are on the crystal's structure and ground state.", "In a crystal of molecules, the gap in r²SCAN+rVV10 was typically 35 to 45% narrower than by G₀W₀ in our tests."], "values": {"mean_charges_e": {"Zn": 1.35, "C": 0.47, "O": -1.27, "N": -0.6, "H": 0.25}, "charges_of_unlike_sites_e": {"C1": 1.06, "C2": 0.03, "C3": 0.32, "C4": 1.71, "C5": 0.3, "C6": 0.3, "C7": 0.01, "C8": 0.0, "N1": -0.79, "N2": -0.84, "N3": -0.11, "N4": -0.17, "N5": -1.09, "H1": 0.64, "H2": 0.64, "H3": 0.64, "H4": 0.65, "H5": 0.08, "H6": 0.62, "H7": 0.05, "H8": 0.07, "H9": 0.63, "H10": 0.04, "H11": 0.03, "H12": 0.02, "H13": 0.04, "H14": 0.03, "H15": 0.06, "H16": 0.04, "H17": 0.02}, "mean_basin_volumes_Å3": {"Zn": 10.3, "C": 7.4, "O": 17.2, "N": 12.3, "H": 4.7}}, "structure": {"cell": {"a": 22.652, "b": 7.621, "c": 6.969, "beta": 90.53}, "sites": [["Zn", "4c", 0.0715, 0.0053, 0.2348], ["C", "4c", 0.05, 0.3913, 0.2015], ["C", "4c", 0.1108, 0.4349, 0.1384], ["C", "4c", 0.1461, 0.2819, 0.0591], ["C", "4c", 0.1595, 0.8735, 0.9909], ["C", "4c", 0.1859, 0.2002, 0.3762], ["C", "4c", 0.1938, 0.0006, 0.1182], ["C", "4c", 0.2183, 0.9033, 0.2953], ["C", "4c", 0.218, 0.0399, 0.4582], ["O", "4c", 0.0075, 0.8536, 0.7739], ["O", "4c", 0.0877, 0.9093, 0.4926], ["O", "4c", 0.1033, 0.8655, 0.0154], ["O", "4c", 0.1347, 0.6113, 0.5858], ["O", "4c", 0.1876, 0.7785, 0.8801], ["N", "4c", 0.0086, 0.5084, 0.2436], ["N", "4c", 0.0282, 0.2298, 0.2267], ["N", "4c", 0.0278, 0.2483, 0.7143], ["N", "4c", 0.0389, 0.4148, 0.7049], ["N", "4c", 0.1556, 0.1385, 0.1986], ["H", "4c", 0.001, 0.7233, 0.2339], ["H", "4c", 0.0399, 0.8636, 0.8677], ["H", "4c", 0.0549, 0.914, 0.5838], ["H", "4c", 0.1055, 0.7897, 0.5144], ["H", "4c", 0.1076, 0.5362, 0.0277], ["H", "4c", 0.1025, 0.5337, 0.6286], ["H", "4c", 0.1239, 0.2272, 0.9325], ["H", "4c", 0.1344, 0.4958, 0.2592], ["H", "4c", 0.1533, 0.6589, 0.7036], ["H", "4c", 0.1535, 0.2556, 0.4744], ["H", "4c", 0.1894, 0.3323, 0.0154], ["H", "4c", 0.19, 0.7918, 0.3298], ["H", "4c", 0.1956, 0.988, 0.5835], ["H", "4c", 0.2174, 0.3028, 0.3376], ["H", "4c", 0.2299, 0.0591, 0.0359], ["H", "4c", 0.2371, 0.5744, 0.5003], ["H", "4c", 0.2378, 0.3517, 0.7327]], "relaxed_in": "r²SCAN+rVV10", "starting_structure": "a measured one from the Crystallography Open Database"}, "ground_state": {"method": "r²SCAN+rVV10", "program": "our DFT code", "energy_above_hull_meV_per_atom": 160, "magnetic_order": "none"}, "notes_on_the_results": {"notes": ["The remaining notes are on the crystal's structure and ground state.", "Its volume ends 5% smaller than in the measured structure from which it began. The calculation leaves out thermal and zero-point expansion."]}, "run_times": {"this_property": ["Our DFT code, r²SCAN+rVV10 single point with Bader charges (72 atoms, 75 k-points): 87 s on 16 vCPUs (Intel Xeon)."]}}